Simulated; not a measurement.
{"material": "amorphous Ga₅₆In₃₄Sn₁₀ oxide", "family": "amorphous oxide semiconductors", "design": {"base": "Ga", "second": "In", "second_percent": 34, "third": "Sn", "third_percent": 10, "fourth": null, "fourth_percent": 0}, "nominal_atomic_percent": {"Ga": 21.96, "In": 13.33, "O": 60.78, "Sn": 3.92}, "method": "One cell of this glass, which learned potentials quenched from the melt and DFT then relaxed. One cell's values scatter about the glass's. Springs kept the hot anions from pairing. So fast a quench leaves more disorder than a real glass has, and the composition may really crystallise or unmix. VASP then calculated the cells in r²SCAN+rVV10 at one k-point, without spin. A cell counts as relaxed if no force is over 0.15 eV/Å. A learned potential proposes how the ions follow a strain or a field, and directions in which it slides are pinned. That can leave one cell's modulus a fifth too high. The moduli are Voigt's averages, an upper bound. Neighbours are counted within 1.32 times the cation's usual distance to its three nearest anions, and their means are over the cations. The mean bond length averages each kind of bond's median. The formation energy is from the elements' crystals and molecules, whose runs had their own cutoff and k-meshes, with no correction. The electrons' responses are plain r²SCAN's. ε∞ is from our DFT code, by perturbation theory on a 3×3×3 mesh, with the cells as VASP had relaxed them. The ions' part of κ is VASP's, with Born charges from a finite field at one k-point. The spectrum is VASP's, of independent electrons on a 3×3×3 mesh, with the empty bands raised by HSE06's shift. Tauc's line is fitted where α is 30,000 to 200,000 per cm, and no gap is given where it ends well below the cells' lowest transitions. The index is at 633 nm, from our DFT code's ε∞, with that spectrum's dispersion.", "check_against_measurements": {"summary": "Against measurements on dense films and bulk glasses of oxides and oxynitrides, this method's mean error, and its root-mean-square error in a change, were: density 1% low and 5% (45 cases); Young's modulus 18% low and 21% (29 cases); index 1% high and 3% (34 cases); dielectric constant κ 3% low and 37% (76 cases); Tauc gap 13% low and 23% (31 cases, and 1 with no value). Over amorphous materials of all sorts, they were 1% high and 2% for 50 bond lengths, and 1% high and 13% for 53 coordination numbers. No formation energy or thermal conductivity was compared. Those cases had ε∞ from VASP's finite field at one k-point, so the index and κ with our DFT code's ε∞ haven't been compared with measurements.", "properties": {"density": {"bar": "met", "least_change_taken_as_resolved": "12%"}, "Young's modulus": {"bar": "missed, with an error in a change of 21% (23% among films), against a bar of 11% and 64% for predicting no change", "least_change_taken_as_resolved": "26%"}, "refractive index": {"bar": "missed, with an error in a change of 4.1% among films, against a bar of 3.5% and 19% for predicting no change", "least_change_taken_as_resolved": "7%"}, "dielectric constant κ": {"bar": "missed, with an error in a change of 37% (45% among films), against a bar of 15% and 90% for predicting no change", "least_change_taken_as_resolved": "57%"}, "mean bond length": {"bar": "missed, with an error in a change of 2.7% among films, against a bar of 2% and 22% for predicting no change", "least_change_taken_as_resolved": "4%"}, "mean coordination number": {"bar": "missed, with an error in a change of 13% (15% among films), against a bar of 10% and 69% for predicting no change", "least_change_taken_as_resolved": "17%"}}}, "atoms_in_the_cell": {"Ga": 23, "In": 13, "O": 62, "Sn": 4}, "density_g_per_cm3": 5.957, "youngs_modulus_gpa": 98.588, "mean_coordination": 5.125, "mean_bond_length_angstrom": 2.006, "formation_energy_ev_per_atom": -1.895, "static_dielectric_constant": 15.08, "refractive_index": 2.037, "bulk_modulus_gpa": 99.557, "shear_modulus_gpa": 36.926, "electronic_dielectric_constant": 3.976, "hse06_gap_between_levels_at_gamma_ev": 2.766, "failures": [], "structure_from_the_learned_potential": {"cubic_cell_side_angstrom": 10.857, "positions_angstrom": {"Ga": [[0.411, 5.994, 10.109], [2.924, 9.905, 0.757], [9.486, 0.169, 7.896], [2.238, 8.333, 3.267], [7.027, 6.929, 1.258], [4.533, 1.393, 1.733], [10.728, 6.685, 2.538], [0.456, 9.014, 9.295], [5.687, 1.502, 9.669], [4.445, 8.033, 5.756], [8.451, 9.304, 2.025], [7.523, 2.501, 6.871], [3.188, 9.999, 8.186], [3.161, 6.188, 8.09], [2.433, 1.843, 10.102], [0.229, 9.919, 1.535], [8.594, 8.051, 9.519], [7.967, 4.574, 9.977], [10.448, 9.823, 5.122], [1.335, 7.582, 6.369], [8.59, 4.238, 3.882], [1.382, 1.231, 6.994], [10.498, 2.901, 9.141]], "In": [[2.327, 4.15, 5.867], [0.033, 2.298, 4.147], [7.816, 0.51, 4.573], [4.813, 3.624, 8.036], [5.438, 4.004, 0.669], [4.066, 0.991, 5.271], [2.816, 4.735, 2.612], [8.366, 1.238, 0.169], [10.657, 3.545, 1.273], [5.438, 9.648, 3.148], [6.253, 10.341, 7.398], [5.501, 4.13, 4.796], [5.78, 9.393, 10.298]], "O": [[7.139, 0.149, 9.781], [2.12, 6.461, 9.623], [6.952, 8.52, 8.504], [3.087, 6.926, 6.399], [4.797, 10.854, 8.952], [7.929, 8.409, 0.404], [1.745, 2.2, 5.309], [2.844, 8.114, 1.442], [4.853, 10.198, 1.185], [7.288, 5.178, 0.927], [8.532, 6.318, 6.53], [9.4, 6.039, 3.617], [4.334, 0.589, 3.343], [10.38, 4.864, 8.999], [5.923, 10.609, 5.308], [9.487, 10.772, 1.28], [2.948, 0.969, 0.776], [0.742, 5.802, 6.439], [4.291, 2.891, 5.975], [9.782, 3.775, 5.253], [7.194, 7.888, 2.886], [1.7, 10.029, 2.598], [1.969, 0.667, 8.76], [6.013, 4.854, 6.844], [4.091, 2.644, 9.808], [1.105, 9.839, 10.787], [0.979, 2.93, 10.484], [3.758, 5.298, 0.842], [4.551, 9.041, 7.236], [6.062, 1.89, 7.806], [7.057, 5.251, 4.038], [3.959, 8.474, 4.059], [4.796, 6.437, 8.888], [10.835, 0.003, 6.652], [5.506, 7.576, 0.516], [9.592, 9.369, 8.62], [2.909, 4.419, 7.814], [9.274, 2.959, 2.748], [6.22, 7.443, 5.804], [1.579, 8.679, 7.89], [0.037, 5.598, 1.013], [6.122, 1.868, 0.671], [0.962, 8.602, 4.908], [9.757, 1.216, 9.33], [7.279, 10.556, 2.732], [4.53, 3.23, 2.407], [8.567, 3.591, 7.886], [9.926, 0.451, 4.125], [6.325, 3.837, 9.639], [8.777, 8.988, 5.02], [1.572, 6.562, 3.192], [7.908, 6.269, 9.226], [2.8, 0.045, 6.504], [0.428, 2.844, 7.464], [3.546, 8.958, 9.935], [8.086, 0.61, 6.792], [9.07, 3.25, 10.712], [10.139, 8.44, 2.261], [1.205, 3.437, 2.779], [7.239, 2.604, 5.017], [10.383, 7.56, 9.992], [3.619, 5.043, 4.472]], "Sn": [[7.972, 7.124, 4.689], [3.678, 7.08, 10.804], [6.595, 6.588, 7.684], [9.915, 4.819, 6.965]]}}, "structure_relaxed_by_dft": {"cubic_cell_side_angstrom": 10.835, "positions_angstrom": {"Ga": [[0.403, 5.993, 10.101], [2.922, 9.89, 0.777], [9.458, 0.189, 7.873], [2.234, 8.308, 3.27], [7.024, 6.912, 1.256], [4.541, 1.398, 1.749], [10.693, 6.669, 2.546], [0.453, 9.025, 9.289], [5.678, 1.524, 9.645], [4.437, 8.017, 5.75], [8.43, 9.299, 2.027], [7.472, 2.543, 6.839], [3.184, 9.963, 8.186], [3.134, 6.174, 8.07], [2.432, 1.848, 10.086], [0.232, 9.921, 1.558], [8.575, 8.044, 9.49], [7.971, 4.548, 9.916], [10.419, 9.794, 5.1], [1.324, 7.572, 6.36], [8.533, 4.188, 3.882], [1.385, 1.221, 6.978], [10.484, 2.902, 9.129]], "In": [[2.299, 4.136, 5.847], [0.041, 2.274, 4.137], [7.804, 0.522, 4.561], [4.791, 3.638, 8.008], [5.456, 4.004, 0.686], [4.048, 0.988, 5.268], [2.797, 4.744, 2.609], [8.344, 1.247, 0.175], [10.636, 3.531, 1.281], [5.438, 9.62, 3.149], [6.241, 10.339, 7.389], [5.453, 4.098, 4.709], [5.779, 9.379, 10.277]], "O": [[7.137, 0.169, 9.738], [2.119, 6.439, 9.618], [6.938, 8.506, 8.477], [3.074, 6.91, 6.378], [4.778, 0.004, 8.954], [7.901, 8.414, 0.4], [1.753, 2.172, 5.294], [2.843, 8.077, 1.45], [4.857, 10.165, 1.187], [7.298, 5.159, 0.916], [8.519, 6.297, 6.514], [9.369, 6.008, 3.621], [4.318, 0.575, 3.345], [10.352, 4.87, 8.978], [5.917, 10.576, 5.295], [9.468, 10.763, 1.272], [2.952, 0.989, 0.794], [0.731, 5.789, 6.412], [4.271, 2.896, 5.952], [9.756, 3.744, 5.246], [7.164, 7.882, 2.884], [1.723, 10.022, 2.603], [1.955, 0.662, 8.75], [6.047, 4.803, 6.81], [4.081, 2.662, 9.789], [1.11, 9.845, 10.782], [0.99, 2.95, 10.469], [3.762, 5.268, 0.842], [4.558, 9.012, 7.242], [6.017, 1.882, 7.758], [7.017, 5.247, 4.007], [3.957, 8.449, 4.049], [4.794, 6.384, 8.846], [10.807, 0.013, 6.62], [5.507, 7.535, 0.481], [9.572, 9.35, 8.57], [2.877, 4.4, 7.796], [9.25, 2.922, 2.736], [6.209, 7.416, 5.79], [1.578, 8.651, 7.888], [0.03, 5.58, 1.024], [6.114, 1.869, 0.688], [0.97, 8.586, 4.886], [9.754, 1.207, 9.324], [7.26, 10.564, 2.721], [4.572, 3.25, 2.466], [8.543, 3.586, 7.891], [9.907, 0.435, 4.086], [6.324, 3.788, 9.617], [8.748, 8.958, 5.005], [1.565, 6.532, 3.198], [7.895, 6.255, 9.197], [2.797, 0.017, 6.497], [0.427, 2.849, 7.44], [3.535, 8.932, 9.922], [8.065, 0.649, 6.76], [9.066, 3.242, 10.692], [10.118, 8.434, 2.281], [1.223, 3.402, 2.773], [7.227, 2.626, 4.964], [10.357, 7.568, 10.007], [3.588, 5.054, 4.469]], "Sn": [[7.948, 7.095, 4.676], [3.672, 7.056, 10.787], [6.582, 6.563, 7.657], [9.896, 4.8, 6.946]]}}, "run_times": ["r²SCAN response to a field in our DFT code, 4 runs (97 to 102 atoms): 26 to 33 s each on one H100."]}